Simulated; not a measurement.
{"formula": "CaGa2O4", "space_group": "Pnma", "property": "elastic stiffness", "method": {"name": "r²SCAN, from the stresses under strains of about 1% with the atoms relaxed, at 0 K", "program": "dft", "known_error": "In our tests of r²SCAN on semiconductors and insulators without moments, the bulk modulus was typically 6% from the measured one (167 crystals), and the shear modulus 4%, mostly too high (57)."}, "notes": ["The constants are the independent ones, in Voigt's notation, with x along a and y in the plane of a and b.", "The first three moduli are a polycrystal's, as Hill's means of Reuss's and Voigt's bounds, and they give the sound speeds and the Debye temperature. The hydrostatic bulk modulus is a single crystal's, in the limit of zero pressure. The minimum conductivity is Cahill's estimate of what vibrations alone would carry in the same solid fully disordered, at high temperature, and isn't the crystal's.", "An elastically stable crystal can still have unstable vibrations.", "The remaining notes are on the crystal's structure and ground state.", "A real form can lie above another if it is made at high pressure or temperature. DFT can also misrank two forms, as r²SCAN puts rutile above anatase, and hcp Co above bcc.", "The gap in r²SCAN is typically 20 to 30% too narrow, by our tests."], "values": {"bulk_modulus_GPa": 190, "shear_modulus_GPa": 103, "young_modulus_GPa": 261, "poisson_ratio": 0.27, "elastically_stable": true, "elastic_constants_GPa": {"C11": 310, "C12": 98.2, "C13": 126, "C22": 373, "C23": 125, "C33": 332, "C44": 100, "C55": 106, "C66": 88.7}, "density_g_per_cm3": 5.63, "hydrostatic_bulk_modulus_GPa": 189, "bulk_modulus_bounds_GPa": [189, 190], "shear_modulus_bounds_GPa": [102, 103], "universal_anisotropy_index": 0.07, "bulk_over_shear_modulus": 1.85, "young_moduli_along_x_y_z_GPa": [255, 316, 260], "linear_compressibilities_along_x_y_z_per_TPa": [2.06, 1.59, 1.63], "longitudinal_sound_speed_km_per_s": 7.62, "transverse_sound_speed_km_per_s": 4.27, "mean_sound_speed_km_per_s": 4.75, "debye_temperature_K": 651, "minimum_lattice_thermal_conductivity_W_per_m_K": 1.9}, "structure": {"cell": {"a": 9.115, "b": 2.984, "c": 10.565}, "sites": [["Ca", "4c", 0.2426, 0.25, 0.1547], ["Ga", "4c", 0.0645, 0.25, 0.3885], ["Ga", "4c", 0.0821, 0.25, 0.8959], ["O", "4c", 0.0818, 0.25, 0.5721], ["O", "4c", 0.2958, 0.25, 0.8394], ["O", "4c", 0.3824, 0.25, 0.5222], ["O", "4c", 0.4732, 0.25, 0.2836]], "relaxed_in": "r²SCAN", "starting_structure": "a calculated one from the Materials Project"}, "ground_state": {"method": "r²SCAN", "program": "dft", "energy_above_hull_meV_per_atom": 8, "magnetic_order": "none"}, "notes_on_the_results": {"notes": ["The remaining notes are on the crystal's structure and ground state.", "The crystal lies 8 meV per atom above another structure of this formula, a measured one (COD 2002270) in space group Pna2_1."]}, "run_times": {"this_property": ["r²SCAN relaxation in a fixed cell for the elastic constants, 3 runs (28 atoms, 84 k-points, 4 steps): 18 to 31 s each on 16 vCPUs, summing to 70 s.", "r²SCAN relaxation in a fixed cell for the elastic constants, 2 runs (28 atoms, 84 k-points, 5 steps): 4 s each on one H100 GPU.", "r²SCAN relaxation in a fixed cell for the elastic constants (28 atoms, 84 k-points, 4 steps): 2.3 min on 4 vCPUs (Intel Xeon Platinum 8175M).", "Together these used 28 vCPU-minutes and 7 s of an H100."]}}